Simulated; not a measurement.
{"formula": "Ge", "space_group": "Fd-3m", "property": "the optical frequencies, with the atoms that move in each", "method": {"name": "lattice dynamics at Γ, starting from the crystal as relaxed in OFR2", "program": "VASP 6.6.1", "run_in": "OFR2", "as_run": ["VASP calculated the vibrations at Γ from displacements in OFR2, for the relaxed crystal."], "in_general": "The harmonic frequencies at the zone centre of the primitive cell are calculated in the ground state's own method and magnetic order, for a metal or an insulator. They leave out the longitudinal shift, anharmonicity and the rest of the zone, so they can't show that a crystal is stable. Against 15 or more crystals' measurements, r²SCAN's and HSE06's highest frequency was typically 2 or 3% off, more if soft. Our DFT code gives the force constants, or VASP the forces on displaced atoms, from which our own scripts take them. The scripts impose the crystal's symmetry and the acoustic sum rule, and find the modes."}, "notes": ["VASP calculated the vibrations at Γ from displacements in OFR2, for the relaxed crystal."], "values": {"lowest_optical_vibration_at_Γ_in_cm⁻¹": 295, "highest_vibration_at_Γ_without_the_longitudinal_shift_in_cm⁻¹": 295}, "structure": {"origin_choice": 2, "cell": {"a": 5.646}, "sites": [["Ge", "8a", 0.125, 0.125, 0.125]], "relaxed_in": "OFR2", "starting_structure": "a measured one from the Crystallography Open Database"}, "notes_on_the_results": {"notes": ["Optical vibrations at Γ in cm⁻¹: 295 (×3).", "The root mean square of all the frequencies at Γ, with the three acoustic ones as zero, is 209 cm⁻¹."]}, "run_times": {"this_calculation": ["VASP, OFR2 forces in one displaced cell for Γ phonons (2 atoms, 1,024 k-points): 27 s on 16 vCPUs (Intel Xeon)."]}}